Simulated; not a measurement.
{"formula": "Rb2SrThS4", "space_group": "P2/m", "property": "point defect", "of": {"defect": "Rb vacancy", "site": ["Rb", "1a", 0, 0, 0]}, "method": {"name": "HSE06 supercell at one k-point, with the atoms held where r²SCAN+rVV10 left them after a search in PBEsol, and corrected for its size", "program": "VASP 6.6.1, with our DFT code for the band gap and the permittivities, and pydefect 0.10.1 for the correction", "known_error": "This sort of defect wasn't checked systematically, but donors' levels deeper than 0.1 eV were 0.3 eV from measured ones on average, and anion vacancies' 0.5 eV; it binds localised holes less deeply than our study in r²SCAN, by up to 2 eV in the widest gaps."}, "notes": ["Charges from +3 to −1 were calculated, in a supercell of 48 atoms whose images lie 11.3 Å apart. There, at one mean-value k-point, away from Γ, VASP relaxed 20 defect structures with PBEsol, and then, with r²SCAN+rVV10, the best at each charge that the defect held. A relaxation stops, often at its first step in the second functional, once it is predicted to gain under 4 meV more in the first or 8 meV in the second, and that gain is counted. One that runs out of steps may have up to 50 meV left. The size correction (after Kumagai and Oba) uses a static permittivity of 7.2 to 12.3 by axis. Of two sites it is on the one that is lowest at a charge of −1, by 0.41 eV in PBEsol. Its other charges were started only there, and on another site its levels may differ.", "VASP then ran HSE06 on four of the defect's structures and on the perfect cell, with the atoms held. Those are the states that were stable in r²SCAN or might become so, and the hybrid hasn't tested any other charge. The valence-band top is the perfect cell's highest level, moved by r²SCAN's step from its k-point to the true top, and the gap of 3.2 eV is HSE06's by our DFT code. These values leave out spin–orbit coupling, which hardly changes the ground state's gap.", "Only the nearest neighbours are listed, so longer bonds may be left out.", "The remaining notes are on the crystal's structure and ground state.", "The gap in r²SCAN+rVV10 is typically 20 to 30% too narrow, by our tests."], "caution": "Some of these results are doubtful; see the notes after them.", "values": {"host_band_gap_eV": 3.2, "stable_charges": null, "transition_levels": [{"charges": "+1/-1", "above_valence_band_eV": null, "below_conduction_band_eV": null}]}, "structure": {"cell": {"a": 7.405, "b": 4.277, "c": 7.987, "beta": 107.87}, "sites": [["Rb", "1a", 0, 0, 0], ["Rb", "1e", 0.5, 0.5, 0], ["Sr", "1f", 0, 0.5, 0.5], ["Th", "1g", 0.5, 0, 0.5], ["S", "2m", 0.2556, 0, 0.701], ["S", "2n", 0.2831, 0.5, 0.3007]], "relaxed_in": "r²SCAN+rVV10", "starting_structure": "a calculated one from the Alexandria database"}, "ground_state": {"method": "r²SCAN+rVV10", "program": "our DFT code", "energy_above_hull_meV_per_atom": 1, "magnetic_order": "none"}, "notes_on_the_results": {"notes": ["As the Fermi level rises through the gap, the defect's charge seems to go from +1 to −1. (+1/−1) isn't settled: at a charge of 0, the study in r²SCAN, with self-interaction taken out, traps its hole, and the hybrid binds it less than that study does, and by under 0.6 eV if at all, on a structure from that study. Whatever that state's energy, the charges +1 and −1 cross 0.19 eV above the valence-band top and 3.01 eV below the conduction-band bottom, so the acceptor level is at least that deep. The charge of +1 may not be stable at all, since the state at a charge of 0 may lie lower.", "Counting from the valence-band top, the study from r²SCAN+rVV10's energies, in the same gap, has (0/−1) at 0.48 eV. That study's energy at a charge of 0 isn't plain r²SCAN's, whose self-interaction tends to spread a carrier. The trapped hole's energy is taken from its orbital, as calculated in the same structure without that carrier.", "At a charge of −1, its 6 nearest S (at first 3.41 to 3.47 Å away) move about 0.05 Å outwards. At a charge of +1, one S atom nearby moves 2.5 Å towards the site, and then has 1 S at 2.08 Å.", "With self-interaction taken out, the study in r²SCAN traps a hole 0.48 eV from the valence-band top, at a charge of 0. Methods can differ by half an eV or more on such a carrier, even on one structure.", "Much of the conduction-band bottom lies on Th, whose 5f levels r²SCAN+rVV10 misplaces, so the defect's levels are less sure than usual.", "These further numbers aren't settled. A state at a charge of 0 isn't counted, since a carrier is bound less than in r²SCAN with its self-interaction taken out. If it is counted, then by HSE06's own states, at +1, 0 and −1, the metastable (0/−1) lies 0.07 eV above the valence-band top. At a charge of 0 another structure lies 0.07 eV lower, but there a carrier has a wide orbital, which in so small a cell gains too much by exchange with itself.", "No starting structure put a second hole into the first one's distortion, so a state with two may lie lower than any here, which would deepen its level or add one.", "The study in r²SCAN has these doubts, which the hybrid hasn't tested. With the Fermi level at the valence-band top, Sr on Rb's site and a distant vacancy of Sr together cost 1.8 eV less, so there this vacancy may turn into such a pair.", "HSE06 often makes so wide a gap too narrow, by a few tenths of an eV or, in the widest, by over 2 eV, so levels may lie further from one edge or both than is given, and one just inside the true gap may be missed."]}, "run_times": {"this_property": ["Our DFT code, r²SCAN single point, 2 runs (8 atoms): 8 s (36 k-points) and 12 s (168 k-points) on 4 vCPUs.", "Our DFT code, r²SCAN single point with band energies, 3 runs (8 atoms): from 12 s (36 k-points, bands at 30 k-points) to 15 s (36 k-points, bands at 108 k-points) on 4 vCPUs, summing to 40 s.", "Our DFT code, HSE06 single point with band energies (8 atoms, 48 k-points, bands at 4 k-points): 67 s on 16 vCPUs (Intel Xeon).", "Our DFT code, r²SCAN DFPT Γ-point phonons, permittivity and Born charges with their ground state (8 atoms, 60 k-points, further k-points of its own for the field's response): 36 s on 16 vCPUs (Intel Xeon).", "pydefect, finite-size charge corrections, 29 runs: 1 to 3 s each on 4 vCPUs (AMD EPYC), summing to 65 s.", "Its runs, timed or not, include those on the perfect crystal, and the semilocal search for the defect's structures."]}}